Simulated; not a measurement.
{"formula": "MgInSnBi", "space_group": "P4mm", "property": "relaxed structure and formation energy", "method": {"name": "r²SCAN+rVV10", "program": "dft"}, "notes": ["A learned potential took the relaxation's first steps, and DFT finished it. No distortion of lower symmetry was looked for, except any that an order of spins or orbitals brings, so the crystal may be unstable against one.", "The values with spin–orbit coupling rest on a further run, with no atom moved. All the others leave it out.", "The hull is built from a list of measured and predicted phases of these elements, in the same method. Most of those were relaxed by a learned potential and then loosely by DFT, which in a few left the potential's cell as it was.", "Without spin–orbit coupling, which lowers free atoms of Tl, Pb, Bi and Po, the cohesive energy is too high.", "The states at the Fermi level are averaged over about 0.1 eV.", "Our list of phases has no other structure of this formula, so none was compared."], "values": {"formation_energy_eV_per_atom": -0.019, "energy_above_hull_meV_per_atom": 117, "cohesive_energy_eV_per_atom": 2.64, "band_gap_eV": 0.0, "states_at_fermi_level_per_eV_per_atom": 0.39, "unenhanced_sommerfeld_coefficient_mJ_per_K2_per_mol_of_atoms": 0.93, "density_g_per_cm3": 7.33, "volume_Å3_per_atom": 26.44, "magnetic_order": "none", "formation_energy_with_spin_orbit_eV_per_atom": -0.014, "band_gap_with_spin_orbit_eV": 0.0, "states_at_fermi_level_with_spin_orbit_per_eV_per_atom": 0.37, "dimensions_of_bonding": 3, "is_polar": true, "nearest_neighbours_Å": {"Mg–Sn": 3.13, "Mg–Bi": 3.22, "In–Sn": 3.35}, "neighbours": {"Mg": "4 Sn at 3.13 Å, 4 Bi at 3.22 Å and 4 Mg at 3.39 Å", "In": "4 Sn at 3.35 Å, 4 In at 3.39 Å and 4 Bi at 3.60 Å [cuboctahedron]", "Sn": "4 Mg at 3.13 Å, 4 In at 3.35 Å and 4 Sn at 3.39 Å [cuboctahedron]", "Bi": "4 Mg at 3.22 Å, 4 Bi at 3.39 Å and 4 In at 3.60 Å [cuboctahedron]"}, "lowest_mixture_of_other_formulas": [{"formula": "Mg3Bi2", "space_group": "P-3m1", "share_of_atoms": 0.417, "formation_energy_eV_per_atom": -0.31, "structure_is_from": "the Materials Project"}, {"formula": "Sn", "share_of_atoms": 0.25}, {"formula": "InBi", "space_group": "F-43m", "share_of_atoms": 0.167, "formation_energy_eV_per_atom": -0.04, "structure_is_from": "the Materials Project"}, {"formula": "In", "share_of_atoms": 0.167}], "energy_above_that_mixture_meV_per_atom": 117}, "structure": {"cell": {"a": 3.394, "c": 9.181}, "sites": [["Mg", "1a", 0, 0, 0], ["In", "1a", 0, 0, 0.4738], ["Sn", "1b", 0.5, 0.5, 0.2191], ["Bi", "1b", 0.5, 0.5, 0.766]], "relaxed_in": "r²SCAN+rVV10", "before_relaxation": {"source": "a calculated one from the Alexandria database", "space_group": "P4mm", "cell": {"a": 3.499, "c": 8.927}, "sites": [["Mg", "1a", 0, 0, 0], ["In", "1a", 0, 0, 0.4782], ["Sn", "1b", 0.5, 0.5, 0.2182], ["Bi", "1b", 0.5, 0.5, 0.7639]]}}, "notes_on_the_results": {"notes": ["The formation energy is relative to hcp Mg, fcc In, grey Sn and rhombohedral Bi.", "The InBi in the mixture lies 13 meV per atom below a measured form, which is in space group P4/nmm (COD 9008957).", "No lower state came from starting with parallel or opposed spins."], "on_the_method": {"known_error": "On compounds with a large volume per atom in our tests, it missed measured formation enthalpies by 0.06 eV per atom and volumes by 1.7% on average. Its competing phases and elements may have used any of our builds. Put on one zero, their energies agreed within 0.13 meV per atom in nine of ten, but about one magnetic run in fifty ended in another state."}}, "run_times": {"relaxation_and_ground_state": ["The learned potential PET-MAD, first guess at the structure, which DFT may not use (4 atoms): 13 s on 4 vCPUs (AMD EPYC).", "r²SCAN+rVV10 single point, 9 runs: from 9 s (4 atoms, 100 k-points, spin-polarised) to 26 s (8 atoms, 144 k-points, spin-polarised, light settings) on 4 vCPUs (Intel Xeon), summing to 2.3 min.", "r²SCAN+rVV10 relaxation (4 atoms, 384 k-points, 6 steps): 21 s on 4 vCPUs (Intel Xeon).", "r²SCAN+rVV10 relaxation (4 atoms, 1,960 k-points, 5 steps): 23 s on 16 vCPUs (Intel Xeon).", "r²SCAN+rVV10 single point with band energies (4 atoms, 384 k-points, bands at 205 k-points): 18 s on 4 vCPUs (Intel Xeon).", "r²SCAN+rVV10 single point with density of states (4 atoms, 1,600 k-points): 45 s on 4 vCPUs (Intel Xeon).", "r²SCAN+rVV10+SOC single point with density of states (4 atoms, 1,600 k-points): 31 s on 16 vCPUs (Intel Xeon).", "Together these used 30 vCPU-minutes."]}}